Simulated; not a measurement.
{"formula": "Ba3CaSi2", "space_group": "Ibam", "property": "point defect", "of": {"defect": "Li on Ca's site"}, "method": {"name": "HSE06 supercell at one k-point, with the atoms held where r²SCAN left them after a search in PBEsol, and corrected for its size", "program": "VASP 6.6.1, with our DFT code for the band gap and the permittivities, and pydefect 0.10.1 for the correction"}, "notes": ["Charges from +3 to −1 were calculated, in a supercell of 48 atoms whose images lie 10.6 Å apart. There, at one mean-value k-point, away from Γ, VASP relaxed 18 defect structures with PBEsol, and then, with r²SCAN, the best at each charge that the defect held. A relaxation stops, often at its first step in the second functional, once it is predicted to gain under 4 meV more in the first or 8 meV in the second, and that gain is counted. One that runs out of steps may have up to 50 meV left. The size correction (after Kumagai and Oba) uses a static permittivity of 21 to 63 by axis, from our DFT code's perturbation theory with r²SCAN. That functional gives this crystal a direct gap of only 0.15 eV, so the permittivity is a rough one, from a coarse k-mesh that avoids the points of high symmetry.", "Only the nearest neighbours are listed, so longer bonds may be left out.", "A shallow level's depth isn't the hybrid's own, since the model takes its mass and permittivity from the study in r²SCAN."], "caution": "The crystal's structure or ground state is in some doubt; see the notes after the results.", "values": {"host_band_gap_eV": 0.34, "stable_charges": [0, -1], "transition_levels": [{"charges": "0/-1", "above_valence_band_eV": 0.0, "below_conduction_band_eV": 0.34, "kind": "shallow acceptor"}]}, "structure": {"cell": {"a": 7.693, "b": 16.066, "c": 7.276}, "sites": [["Ba", "4a", 0, 0, 0.25], ["Ba", "8j", 0.204, 0.313, 0], ["Ca", "4b", 0.5, 0, 0.25], ["Si", "8j", 0.2225, 0.6131, 0]], "relaxed_in": "r²SCAN", "starting_structure": "a calculated one from the Alexandria database"}, "ground_state": {"method": "r²SCAN", "program": "our DFT code", "energy_above_hull_meV_per_atom": 44, "magnetic_order": "none"}, "notes_on_the_results": {"notes": ["VASP then ran HSE06 on two of the defect's structures and on the perfect cell, with the atoms held. Those are the states that were stable in r²SCAN or might become so, and the hybrid hasn't tested any other charge. The valence-band top is the perfect cell's highest level, moved by r²SCAN's step from its k-point to the true top, and the gap of 0.3 eV is HSE06's by our DFT code.", "As the Fermi level rises through the gap, the defect's charge goes from 0 to −1. (0/−1) is shallow: no deeper state of its hole was found, and a hydrogen-like model with a calculated band mass of 0.37 free-electron masses binds it by under 0.01 eV. No positive state was found to be stable in the gap.", "Counting from the valence-band top, the study from r²SCAN's energies, in the same gap, has (0/−1) shallow, under 0.01 eV from the valence-band top by a hydrogen-like model.", "At a charge of −1, it has 4 Si at 3.07 to 3.12 Å, 2 Ca at 3.56 Å and 4 Ba at 3.71 to 3.74 Å, where Ca had 4 Si at 3.09 Å, 2 Ca at 3.64 Å and 4 Ba at 3.85 Å.", "The remaining notes are on the crystal's structure and ground state.", "In r²SCAN, a gap as narrow as this crystal's is often half the real one, or less."], "on_the_method": {"known_error": "Only two deep acceptors' levels were checked, which were 0.06 and 0.13 eV deeper than measured."}}, "run_times": {"this_property": ["Our DFT code, r²SCAN single point, 2 runs (12 atoms): 5 s (24 k-points) and 9 s (96 k-points) on 4 vCPUs (AMD EPYC).", "Our DFT code, HSE06 single point with band energies, 3 runs (12 atoms, 32 k-points): from 2.4 min to 3.3 min (both of those: bands at 4 k-points) on 16 vCPUs, summing to 8.3 min.", "Our DFT code, r²SCAN single point with band energies (12 atoms, 48 k-points, bands at 4 k-points): 17 s on 4 vCPUs (Intel Xeon).", "Our DFT code, r²SCAN DFPT permittivity and Born charges with their ground state (12 atoms, 16 k-points): 2.3 min on 16 vCPUs (AMD EPYC).", "Our DFT code, r²SCAN DFPT Γ-point phonons with their ground state (12 atoms, 16 k-points): 9.3 min on 16 vCPUs (Intel Xeon).", "pydefect, finite-size charge corrections, 21 runs: 2 to 3 s each on 4 vCPUs (AMD EPYC), summing to 52 s.", "Its runs, timed or not, include those on the perfect crystal, and the semilocal search for the defect's structures."]}}